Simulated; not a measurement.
{"formula": "CuTi2(PO4)3", "space_group": "R-3c", "property": "core-level shift in X-ray photoemission", "of": {"line": "O 1s", "reference": "IrO₂, in space group 136"}, "method": {"name": "r²SCAN without spin–orbit coupling, with a core electron taken out of one atom in a supercell of 36 atoms, and the valence electrons relaxed (ΔSCF). Our own script subtracts the reference crystal's result", "program": "VASP 6.6.1, with our DFT code and pydefect 0.10.1 for a charged supercell's images", "known_error": "In our tests on 16 lines of oxides with a gap, 11 shifts were 0.4 to 1.5 eV above the measured ones, by 1.1 on average, and the others, which were Ti's and those of the narrow-gap Bi₂O₂Se, were up to 0.8 below them."}, "notes": ["The hole leaves the supercell charged. The screening part includes a correction of +0.59 eV for its periodic images, with the electrons' permittivity of 4.1 to 5.9 that our DFT code gives in r²SCAN.", "Counted from the valence band's top, as the known error's measurements of such crystals are too, a shift tells as much of that top as of the atom's charge. Counted from the Fermi level, as most spectra are, the line would lie higher by up to that top's real distance from the conduction band. The top is r²SCAN's, whose error differs between kinds of state, so a small shift between two crystals with unlike tops may be the functional's.", "The sites of O are numbered as the structure lists them, and a value without a site is the mean over its atoms.", "A positive shift is a higher binding energy than the reference's. The initial-state part is from the level's depth in the ground state, and the screening part is positive where the hole is screened less well than in the reference. Satellites, vibrations and surfaces are left out.", "The level's depth is from the crystal's own cell, and the screening part from two runs of the supercell with the same settings, with the hole and without. There the hole's atom is a species of its own, and the others may have softer PAW files.", "The reference was calculated at its measured structure.", "The remaining notes are on the crystal's structure and ground state.", "r²SCAN binds monovalent Cu in oxides too weakly against divalent Cu and the metal, by about 0.1 eV for each Cu atom in our test against measurement. So it makes Cu₂O unstable against CuO and Cu, though the real one is stable.", "r²SCAN puts Cu's and Ag's filled d levels too high, so such a compound's gap is typically 0.8 to 1.5 eV too narrow, and can close."], "structure": {"cell": {"a": 8.572, "c": 20.879}, "sites": [["Cu", "6b", 0, 0, 0], ["Ti", "12c", 0, 0, 0.1407], ["P", "18e", 0.2891, 0, 0.25], ["O", "36f", 0.0026, 0.1885, 0.19], ["O", "36f", 0.024, 0.1892, 0.9194]], "relaxed_in": "r²SCAN", "starting_structure": "a calculated one from the Materials Project"}, "values": {"binding_energy_from_the_valence_band_top_eV": 531.34, "binding_energy_shift_eV": 1.34, "initial_state_part_eV": -0.73, "screening_part_eV": 2.07, "binding_energy_from_the_valence_band_top_by_site_eV": {"O1": 531.3, "O2": 531.39}, "binding_energy_shift_by_site_eV": {"O1": 1.3, "O2": 1.39}, "initial_state_part_by_site_eV": {"O1": -0.78, "O2": -0.68}, "screening_part_by_site_eV": {"O1": 2.08, "O2": 2.07}, "counted_from": "the valence band's top", "reference_counted_from": "the Fermi level"}, "ground_state": {"method": "r²SCAN", "program": "our DFT code", "energy_above_hull_meV_per_atom": 13, "magnetic_order": "none"}, "run_times": {"this_property": ["Our DFT code, r²SCAN DFPT permittivity and Born charges with their ground state (36 atoms, 4×4×4 k-mesh, further k-points of its own for the field's response): 53 s on 16 vCPUs (AMD EPYC).", "pydefect, image-charge correction: 1 s on 4 vCPUs (Intel Xeon).", "Its runs, timed or not, include those on its reference."]}}